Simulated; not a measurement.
{"formula": "Au2SnTe3", "space_group": "P-3m1", "property": "orbital make-up of the electronic states", "method": {"name": "r²SCAN+rVV10, with Löwdin's projections of the states", "program": "our DFT code", "known_error": "In our tests on 61 crystals, our DFT code and VASP agreed within 0.05 eV on a centre and 1 point on a share nine times in ten, but another choice of orbitals often changes a share by 10 to 60% of itself, and typically moves a centre by 0.1 eV, or by 0.3 for an early metal's d and 0.7 for a metal's p."}, "notes": ["Our DFT code projects the states on free atoms' orbitals, made orthogonal by Löwdin's method, and our own script averages over energy, so counts and shares are approximate.", "A shell's centre is the mean energy of the middle 80% of its filled states, over all its element's atoms, and its marks are the means around their 10% and 90% points. Its count includes its share of the bonds, so a formally empty shell has one too.", "Energies are from the Fermi level, and states are counted down to −12 eV, or −17 for Sn 5s, Sn 5p, Te 5s and Te 5p. A shell may have gaps between its marks, so its centre is a mean and needn't be a level. Weight in a distant band can pull a mark far out, and the centre too.", "Densities of states are of both spins, and are converged to about 5%, except beside narrow peaks and in dips. Those at the Fermi level are averaged over about 0.1 eV, so beside a steep edge they take in its tail.", "The rest of the states lies in shells that aren't named, such as most elements' outer s, or in no orbital, as between the atoms. Most metals' empty p shells aren't projected on, so their neighbours' counts and shares take in part of that weight.", "These states are calculated without spin–orbit coupling, which would split Au 5d, Sn 5p and Te 5p."], "structure": {"cell": {"a": 8.308, "c": 5.175}, "sites": [["Au", "1a", 0, 0, 0], ["Au", "3e", 0.5, 0, 0], ["Sn", "2d", "1/3", "2/3", 0.32], ["Te", "6i", 0.1727, 0.8273, 0.712]], "relaxed_in": "r²SCAN+rVV10", "starting_structure": "a calculated one from the Alexandria database"}, "values": {"filled_shells": {"Au 5d": {"electrons_per_atom": 9.6, "centre_eV": -4.92, "lower_mark_eV": -6.1, "upper_mark_eV": -3.3}, "Sn 5s": {"electrons_per_atom": 1.8, "centre_eV": -6.83, "lower_mark_eV": -9.3, "upper_mark_eV": -1.9}, "Sn 5p": {"electrons_per_atom": 2.3, "centre_eV": -3.48, "lower_mark_eV": null, "upper_mark_eV": -0.5}, "Te 5s": {"electrons_per_atom": 1.9, "centre_eV": -11.69, "lower_mark_eV": -12.9, "upper_mark_eV": -6.0}, "Te 5p": {"electrons_per_atom": 4.2, "centre_eV": -3.5, "lower_mark_eV": -6.5, "upper_mark_eV": -0.8}}, "states_at_the_fermi_level_per_eV_per_atom": 0.39, "mean_states_per_eV_per_atom_in_ranges_from_the_fermi_level": {"−1.5 to 0 eV": 0.45, "−0.3 to 0 eV": 0.42, "0 to 0.3 eV": 0.43, "0 to 1.5 eV": 0.44}, "shares_at_the_fermi_level_percent": {"Te 5p": 58, "Sn 5p": 15, "Au 5d": 12, "Sn 5s": 3, "Te 5s": 3, "the rest": 9}, "states_at_the_fermi_level_per_eV_per_atom_of_its_element": {"Au 5d": 0.14, "Sn 5s": 0.074, "Sn 5p": 0.35, "Te 5s": 0.023, "Te 5p": 0.45}}, "ground_state": {"method": "r²SCAN+rVV10", "program": "our DFT code", "energy_above_hull_meV_per_atom": 53, "magnetic_order": "none"}, "notes_on_the_results": {"notes": ["Part of Sn 5p lies far down, among the s bands, which pull its lower mark down to −9.2 eV, so that isn't given as a value.", "Within 1.5 eV of the Fermi level the density of states, per eV and atom and averaged over about 0.1 eV, is highest (0.59) at +1.25 eV. Within 1.5 eV of the Fermi level it is lowest (0.29) at −1.15 eV."]}, "run_times": {"this_property": ["Our DFT code, r²SCAN+rVV10 single point with density of states (12 atoms, 175 k-points, 1,053-point k-mesh for the density of states): 47 s on 16 vCPUs (Intel Xeon)."]}}